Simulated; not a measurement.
{"title": "On fluorinated α-Al₂O₃(0001), with 10.2 F per nm², AlH(CH₃)₂ hands one H to one Al atom, and leaves with one of the surface's halogen atoms", "sort": "barrier of a ligand exchange", "process": "A model of a step in thermal atomic layer etching. Materials and reagents are varied systematically, so this pair needn't be a known or workable etch.", "equation": "F* + AlH(CH₃)₂ → H* + AlF(CH₃)₂", "notation": "A star marks what is bound to the surface. Each gas is the one written molecule, though some would condense or form dimers, as those of Al and Ga do strongly.", "surface": "fluorinated α-Al₂O₃(0001), with 10.2 F per nm². The reacting atom is one of the top Al atoms, chosen for its bonds to F. It starts with 2 O and 2 F as neighbours, of which 1 F is terminal. Only paths that hand the ligand to that atom were searched.", "series": [{"series": "On fluorides and fluorinated surfaces, AlH(CH₃)₂ hands one H to a metal atom, and leaves with one of the surface's halogen atoms", "what_changes": "the surface", "here": "fluorinated α-Al₂O₃(0001), with 10.2 F per nm²"}, {"series": "On surfaces of Al₂O₃ that end in a halide, AlH(CH₃)₂ hands one H to a metal atom, and leaves with one of the surface's halogen atoms", "what_changes": "the face or the site", "here": "fluorinated α-Al₂O₃(0001), with 10.2 F per nm²"}, {"series": "On fluorinated α-Al₂O₃(0001), with 10.2 F per nm², a reagent hands one H to one Al atom, and leaves with one of the surface's halogen atoms", "what_changes": "the reagent", "here": "AlH(CH₃)₂"}, {"series": "On fluorinated α-Al₂O₃(0001), with 10.2 F per nm², Al(CH₃)₂L hands one L to one Al atom, and leaves with one of the surface's halogen atoms", "what_changes": "the ligand L", "here": "H"}], "method": {"slab": "The slab was cut from the bulk crystal, with 4 Al–O₃–Al layers, of which the lowest is held. Some of the top layer's O were each exchanged for two F, at places that were sought with the learned potential PET-MAD and ranked in r²SCAN+rVV10. Its back has the same ending, which is held too. For this record DFT relaxed all but the 42 held atoms of the slab's 154 (Al₅₆O₇₀F₂₈), in a periodic cell of 12.58 by 12.58 Å at 120° (1.37 nm²) that is 27.5 Å high.", "dft": "Plane-wave PAW DFT, with a cutoff of 570 eV (around which the plane waves fade out), the Γ point alone, Gaussian smearing of 0.02 eV and a dipole correction. Each gas is one molecule in a box, at the same cutoff. Structures were converged on r²SCAN+rVV10's own forces, to 0.03 eV/Å unless a doubt says otherwise, by our optimiser, in which a learned potential only chooses the next point. Each energy is then a single point with a search for lower electronic states, magnetic ones included. The values in HSE06-D3(BJ), rev-vdW-DF2, RPBE and ωB97M-V are such single points on r²SCAN+rVV10's structures, and not those methods' own minima or saddles. RPBE has no dispersion term, so can put a state that dispersion binds, as it does a large adsorbed molecule, far too high.", "search": "Paths were searched with the potential PET-MAD (PET-MAD-S 1.6, learned from r²SCAN without spin), with D3(BJ) added. From 15 choices of reacting atoms it relaxed 308 poses with the bonds half made, tried to climb from 58 of them to saddles, and drove the bonds from 20 other starts, and found 42 paths, repeats included. The choices were of these sorts: Al goes to a terminal F of the same Al atom; Al goes to a terminal F that isn't bonded to that Al atom; Al goes to a bridging F of the same Al atom; Al goes to a bridging F that isn't bonded to that Al atom. 6 of the lowest paths were then tried in the DFT run that was kept. The record gives one that runs downhill from the gas if there is one, and otherwise the lowest, preferring those without side reactions. Each saddle has a negative curvature in DFT, and was followed down on both sides. A lower path, or another reaction altogether, may exist. Any barrier between the gas and the path's start wasn't searched for in DFT. Where a path's products lie above its saddle, it was ranked mostly by their energy in the potential. The potential also searched for deeper bound states, from about 30 starts in which the ligand had already passed. In r²SCAN+rVV10, none had a rise to the products over 0.1 eV above the path's largest.", "zero_point_terms": "They are harmonic, from the vibrations of 15 atoms at and around the reacting bonds, with all the others held.", "warnings": "The optimiser's points go through the program's interface for dynamics, which can warn of a trajectory's energy whenever the search jumps to an unrelated structure. A real change of electronic state at a given structure shows against its single point, and is then listed as a doubt."}, "known_errors": ["This sort missed our check against the temperatures at which chlorosilanes begin to exchange Cl for F on fluoride powders, which tests only an order. Over 14 cases, the path's highest point over the free reagent in r²SCAN+rVV10 put 16 of 22 like pairs (73%) in the measured order, where the mark was 75% and chance gives 50%. No other reagent or sort of surface was tested. Si(CH₃)₄, which doesn't react, lay above SiCl₄ on 5 of the 5 fluorides that have both values, where the mark was 5 of 6. No single step's measured barrier was found.", "A search with twice the effort and another seed led DFT to a highest saddle or a product over 0.1 eV lower in 8 of 28 repeated cases (by up to 1.19 eV), and to another sort of outcome in 3. On bare oxides alone, it found a lower one in 4 of 7. A finer k-mesh changed 14 cases' energies by 0.003 eV on average (0.4% of their mean size), and by at most 0.01.", "Molecules and crystals passed our check of the changes between like cases, against measured or tabulated enthalpies, which include the vibrations that these energies lack. r²SCAN+rVV10's mean errors, with their shares of the enthalpies' mean size, were 0.17 eV (5%) for 19 sublimations of halides, 0.10 eV (9%) for 13 gaseous dimers and adducts, 0.31 eV (33%) for 9 gas reactions that each exchange two to four F for Cl (half of it from InF₃ alone) and 0.33 eV (35%) for 4 reactions that form gaseous acetylacetonates. In the first two groups its values mostly lie above the enthalpies. On r²SCAN+rVV10's structures the four shares were 4, 8, 50 and 52% in HSE06-D3(BJ); 11, 10, 39 and 46% in rev-vdW-DF2; 43, 42, 41 and 53% in RPBE; 4, 5, 35 and 24% in ωB97M-V.", "Energies are electronic ones, extrapolated to no smearing, with no zero-point, thermal or entropy terms and no spin–orbit coupling. They hold for this slab and coverage, and the slab's size wasn't varied for this case."], "doubts": ["Some of these results are doubtful; see the notes after them."], "reacting_bonds": {"site_and_mechanism": "Al goes to a terminal F of the same Al atom", "bonds_to_form": ["H156–Al144", "Al155–F153"], "bonds_to_break": ["Al155–H156"], "bonds_free_to_break_or_stay": ["F153–Al144"]}, "outcome": "One saddle was found on the path. The step's largest rise is from the path's end to the products apart.", "values": [{"quantity": "barrier", "definition": "The energy of the saddle less that of the path's start.", "eV": {"r²SCAN+rVV10": 0.23, "HSE06-D3(BJ)": 0.28, "rev-vdW-DF2": 0.21, "RPBE": 0.29, "ωB97M-V": 0.17}, "agreement": "The slab's 4 methods with dispersion span 0.11 eV, or 48% of r²SCAN+rVV10's value.", "zero_point_term_to_add_eV": {"r²SCAN+rVV10": -0.02}}, {"quantity": "saddle's energy from the gas", "definition": "The energy of the saddle less that of the reactants apart. It's negative where the saddle lies below the gas's level.", "eV": {"r²SCAN+rVV10": -1.6, "HSE06-D3(BJ)": -1.57, "rev-vdW-DF2": -1.43, "RPBE": -0.79, "ωB97M-V": -1.6}, "agreement": "The slab's 4 methods with dispersion agree on the sign, and span 0.17 eV, or 11% of r²SCAN+rVV10's value. RPBE, without dispersion, has the same sign as r²SCAN+rVV10.", "zero_point_term_to_add_eV": {"r²SCAN+rVV10": 0.07}}, {"quantity": "reverse barrier", "definition": "The energy of the saddle less that of the path's end.", "eV": {"r²SCAN+rVV10": 0.61, "HSE06-D3(BJ)": 0.58, "rev-vdW-DF2": 0.5, "RPBE": 0.37, "ωB97M-V": 0.58}, "agreement": "The slab's 4 methods with dispersion span 0.11 eV, or 18% of r²SCAN+rVV10's value.", "zero_point_term_to_add_eV": {"r²SCAN+rVV10": -0.01}}, {"quantity": "largest rise", "definition": "Each method's own largest rise from one state to a later one, between the reactants and the products, among the states that it calculated. In r²SCAN+rVV10 it's from the path's end to the products apart.", "eV": {"r²SCAN+rVV10": 1.98, "HSE06-D3(BJ)": 1.92, "rev-vdW-DF2": 1.64, "RPBE": 0.88, "ωB97M-V": 1.92}, "agreement": "The slab's 4 methods with dispersion span 0.34 eV, or 17% of r²SCAN+rVV10's value.", "zero_point_term_to_add_eV": {"r²SCAN+rVV10": -0.06}}, {"quantity": "adsorption energy", "definition": "The energy of the path's start less that of the reactants apart. It's negative where the gas binds. That state is a chemically bound adduct, with Al155–F153 formed. Only places near the reacting sites were searched.", "eV": {"r²SCAN+rVV10": -1.83, "HSE06-D3(BJ)": -1.86, "rev-vdW-DF2": -1.64, "RPBE": -1.07, "ωB97M-V": -1.77}, "agreement": "The slab's 4 methods with dispersion agree on the sign, and span 0.22 eV, or 12% of r²SCAN+rVV10's value. RPBE, without dispersion, has the same sign as r²SCAN+rVV10.", "zero_point_term_to_add_eV": {"r²SCAN+rVV10": 0.09}}, {"quantity": "reaction energy", "definition": "The energy of the products apart less that of the reactants apart. It's negative where the step releases energy. The surface after was relaxed from this path's end, and may not be in its lowest form.", "eV": {"r²SCAN+rVV10": -0.23, "HSE06-D3(BJ)": -0.23, "rev-vdW-DF2": -0.29, "RPBE": -0.28, "ωB97M-V": -0.26}, "agreement": "The slab's 4 methods with dispersion agree on the sign, and span 0.06 eV, or 26% of r²SCAN+rVV10's value. RPBE, without dispersion, has the same sign as r²SCAN+rVV10.", "zero_point_term_to_add_eV": {"r²SCAN+rVV10": 0.02}}, {"quantity": "reaction energy before anything leaves", "definition": "The energy of the path's end less that of the reactants apart.", "eV": {"r²SCAN+rVV10": -2.21, "HSE06-D3(BJ)": -2.15, "rev-vdW-DF2": -1.93, "RPBE": -1.16, "ωB97M-V": -2.18}, "agreement": "The slab's 4 methods with dispersion agree on the sign, and span 0.28 eV, or 13% of r²SCAN+rVV10's value. RPBE, without dispersion, has the same sign as r²SCAN+rVV10.", "zero_point_term_to_add_eV": {"r²SCAN+rVV10": 0.08}}, {"quantity": "desorption energy of what leaves", "definition": "The energy of the products apart less that of the path's end. It includes the surface's relaxation afterwards, and no barrier to it was searched for.", "eV": {"r²SCAN+rVV10": 1.98, "HSE06-D3(BJ)": 1.92, "rev-vdW-DF2": 1.64, "RPBE": 0.88, "ωB97M-V": 1.92}, "agreement": "The slab's 4 methods with dispersion agree on the sign, and span 0.34 eV, or 17% of r²SCAN+rVV10's value. RPBE, without dispersion, has the same sign as r²SCAN+rVV10.", "zero_point_term_to_add_eV": {"r²SCAN+rVV10": -0.06}}], "rate_constants": {"about": "log₁₀ of rates in s⁻¹ over one saddle at one site, by harmonic transition-state theory. Each takes its method's energies, and r²SCAN+rVV10's quantum vibrations of the atoms that the zero-point terms cover, with those under 50 cm⁻¹ raised to that. The spread is that of the methods with dispersion. It isn't the whole error, since tunnelling, other paths, anharmonic motion and the other atoms' entropy are left out. None is given where a barrier is too low for the theory, or from a molecule that the method binds by under 3kT. They haven't been checked against measurements, and aren't rates of growth or etching.", "tables": [{"of": "From the path's start over the saddle. The molecule can desorb instead, so this doesn't rank gases by how readily they react. The products lie above this saddle, so the whole step can be far slower.", "rates": [{"celsius": 150, "log10_per_second": {"r²SCAN+rVV10": 9.5, "HSE06-D3(BJ)": 8.9, "rev-vdW-DF2": 9.7, "RPBE": 8.8, "ωB97M-V": 10.3}, "spread_in_decades": 1.4}, {"celsius": 250, "log10_per_second": {"r²SCAN+rVV10": 10.0, "HSE06-D3(BJ)": 9.5, "rev-vdW-DF2": 10.2, "RPBE": 9.4, "ωB97M-V": 10.6}, "spread_in_decades": 1.1}, {"celsius": 350, "log10_per_second": {"r²SCAN+rVV10": 10.3, "HSE06-D3(BJ)": 9.9, "rev-vdW-DF2": 10.5, "RPBE": 9.9, "ωB97M-V": 10.8}, "spread_in_decades": 0.9}]}, {"of": "Backwards from the path's end over the saddle. The molecule can desorb instead, so this doesn't rank gases by how readily they react.", "rates": [{"celsius": 150, "log10_per_second": {"r²SCAN+rVV10": 5.6, "HSE06-D3(BJ)": 6.0, "rev-vdW-DF2": 6.9, "RPBE": 8.4, "ωB97M-V": 6.0}, "spread_in_decades": 1.3}, {"celsius": 250, "log10_per_second": {"r²SCAN+rVV10": 7.0, "HSE06-D3(BJ)": 7.3, "rev-vdW-DF2": 8.0, "RPBE": 9.2, "ωB97M-V": 7.3}, "spread_in_decades": 1.0}, {"celsius": 350, "log10_per_second": {"r²SCAN+rVV10": 7.9, "HSE06-D3(BJ)": 8.2, "rev-vdW-DF2": 8.8, "RPBE": 9.8, "ωB97M-V": 8.2}, "spread_in_decades": 0.9}]}]}, "notes": ["The potential also found a route to the products apart with no saddle, whose top it puts at -0.5 eV, so the gas may be able to leave without crossing this one.", "The bond Al155–F153 is already made at the path's start, so the reagent is chemically bound there, and any barrier to that bond's forming is unknown.", "The first search's path had its top at -1.60 eV from the reactants apart in r²SCAN+rVV10, and a saddle at which none of the step's bonds was clearly changing. So the search was repeated from another seed. That gave a path whose saddles and end reach -0.94 eV, and whose reaction energy is -0.23 eV. It may have had no saddle, or a higher start. It was less sound or not clearly better, so this record gives the first. The first's reaction energy is -0.23 eV."], "states": {"about": "All of these are r²SCAN+rVV10's, unless a key names another method. An atom's number is its place in the cell, and a bonded neighbour is any atom within about 1.3 times the sum of the covalent radii, which at a saddle can be a mere contact. Energies count from the surface before the step, with any arriving gas far away. An imaginary wavenumber is from DFT's curvature along a direction that the optimiser's model gave, so its size is a lower limit. Stiff vibrations are the harmonic ones above 1300 cm⁻¹, of the atoms around the reacting bonds alone. A slab's gap and edges are those of the whole thin slab at its k-points, surface states and underside included, so they aren't the material's own. Where a molecule has no bound empty level, its LUMO is a state of its box. The dipole is the whole cell's, and is positive where its positive end is on top. A bond is called parted once it's over a fifth longer than at first, so its atoms can still be bonded neighbours.", "in_order": [{"state": "the surface before the step", "is": "a minimum", "lengths_Å": {"F153–Al144": 1.63}, "bonded_neighbours_Å": {"Al144": "F153 1.63, F137 1.87, O130 1.75, O125 1.75", "F153": "Al144 1.63"}, "bader_charges_e": {"Al144": 2.6, "F153": -0.86}, "gap_eV": {"r²SCAN+rVV10": 6.53, "HSE06-D3(BJ)": 7.62}, "band_edges_from_the_vacuum_eV": {"r²SCAN+rVV10": {"highest_filled": -10.26, "lowest_empty": -3.73}, "HSE06-D3(BJ)": {"highest_filled": -11.18, "lowest_empty": -3.56}}, "dipole_e_Å": -0.01}, {"state": "the arriving gas", "is": "a molecule of AlC₂H₇", "lengths_Å": {"Al155–H156": 1.59}, "bonded_neighbours_Å": {"Al155": "H156 1.59, C161 1.95, C157 1.95", "H156": "Al155 1.59"}, "bader_charges_e": {"Al155": 2.32, "H156": -0.77}, "homo_lumo_gap_eV": {"r²SCAN+rVV10": 5.52, "HSE06-D3(BJ)": 6.16}}, {"state": "the path's start", "is": "a minimum", "energy_eV": -1.83, "lengths_Å": {"H156–Al144": 1.65, "Al155–F153": 1.83, "Al155–H156": 1.85, "F153–Al144": 1.81}, "bonded_neighbours_Å": {"Al144": "H156 1.65, O125 1.76, O130 1.76, F153 1.81, F137 2.16", "F153": "Al144 1.81, Al155 1.83", "Al155": "F153 1.83, H156 1.85, C157 1.93, C161 1.93", "H156": "Al144 1.65, Al155 1.85"}, "bader_charges_e": {"Al144": 2.56, "F153": -0.92, "Al155": 2.4, "H156": -0.79, "sum over the atoms from the gas": 0.13}, "gap_eV": {"r²SCAN+rVV10": 4.63, "HSE06-D3(BJ)": 5.47}, "dipole_e_Å": 0.7}, {"state": "the saddle", "is": "a saddle", "energy_eV": -1.6, "lengths_Å": {"H156–Al144": 1.59, "Al155–F153": 1.76, "Al155–H156": 2.72, "F153–Al144": 1.85}, "angles_deg": {"Al155–H156–Al144": 89, "F153–Al144–H156": 89, "H156–Al155–F153": 61, "Al144–F153–Al155": 120}, "imaginary_wavenumber_per_cm": 59, "bonded_neighbours_Å": {"Al144": "H156 1.59, O125 1.78, O130 1.78, F153 1.85, F137 2.25", "F153": "Al155 1.76, Al144 1.85", "Al155": "F153 1.76, C157 1.92, C161 1.92", "H156": "Al144 1.59"}, "bader_charges_e": {"Al144": 2.53, "F153": -0.94, "Al155": 2.39, "H156": -0.74}, "gap_eV": {"r²SCAN+rVV10": 5.15, "HSE06-D3(BJ)": 5.98}, "dipole_e_Å": 1.02, "other_bonds_since_the_reactants": "F137–Al144 parted"}, {"state": "the path's end", "is": "a minimum", "energy_eV": -2.21, "lengths_Å": {"H156–Al144": 1.56, "Al155–F153": 1.81, "Al155–H156": 3.96, "F153–Al144": 1.82}, "bonded_neighbours_Å": {"Al144": "H156 1.56, O130 1.79, O125 1.80, F153 1.82", "F153": "Al155 1.81, Al144 1.82", "Al155": "F153 1.81, F151 1.91, C157 1.93, C161 1.93", "H156": "Al144 1.56"}, "bader_charges_e": {"Al144": 2.52, "F153": -0.93, "Al155": 2.45, "H156": -0.73}, "gap_eV": {"r²SCAN+rVV10": 4.57, "HSE06-D3(BJ)": 5.41}, "dipole_e_Å": 0.78, "other_bonds_since_the_reactants": "F151–Al155 formed, and F137–Al144 parted"}, {"state": "the surface after the step", "is": "a minimum", "lengths_Å": {"H156–Al144": 1.55}, "stiff_vibrations_per_cm": [2052], "bonded_neighbours_Å": {"Al144": "H156 1.55, O130 1.77, O125 1.77, F137 1.91", "H156": "Al144 1.55"}, "bader_charges_e": {"Al144": 2.49, "H156": -0.72}, "gap_eV": {"r²SCAN+rVV10": 6.16, "HSE06-D3(BJ)": 7.03}, "band_edges_from_the_vacuum_eV": {"r²SCAN+rVV10": {"highest_filled": -9.63, "lowest_empty": -3.47}, "HSE06-D3(BJ)": {"highest_filled": -10.31, "lowest_empty": -3.28}}, "dipole_e_Å": 0.17}, {"state": "the leaving gas", "is": "a molecule of AlC₂H₆F", "lengths_Å": {"Al155–F153": 1.66}, "bonded_neighbours_Å": {"F153": "Al155 1.66", "Al155": "F153 1.66, C161 1.94, C157 1.94"}, "bader_charges_e": {"F153": -0.89, "Al155": 2.41}, "homo_lumo_gap_eV": {"r²SCAN+rVV10": 6.15, "HSE06-D3(BJ)": 6.69}}]}, "structures": {"about": "Positions in Å of the reacting groups and the atoms that hold them, with the vacuum along +z. The minima and saddles are r²SCAN+rVV10's. The slab is periodic in its plane, so two bonded atoms may be printed a cell apart.", "the path's start": "O125 6.87 0.42 14.75; O130 4.06 -0.03 14.76; F137 5.07 2.60 14.72; Al144 5.39 0.69 15.66; F151 6.25 -3.56 17.12; F153 5.56 -0.56 16.95; Al155 5.36 0.57 18.38; H156 5.25 1.73 16.94; C157 7.08 0.96 19.17; H158 7.91 0.74 18.49; H159 7.16 2.02 19.45; H160 7.25 0.38 20.08; C161 3.57 0.41 19.08; H162 2.80 0.61 18.33; H163 3.39 -0.61 19.44; H164 3.39 1.08 19.92", "the saddle": "O125 6.86 0.41 14.75; O130 4.07 -0.03 14.76; F137 5.07 2.64 14.71; Al144 5.40 0.65 15.73; F151 6.22 -3.48 17.11; F153 5.57 -0.83 16.82; Al155 5.58 -0.65 18.57; H156 5.30 1.57 17.02; C157 7.36 -0.50 19.26; H158 7.94 -1.41 19.04; H159 7.92 0.33 18.82; H160 7.37 -0.37 20.35; C161 3.82 -0.75 19.32; H162 3.11 -0.11 18.78; H163 3.42 -1.76 19.25; H164 3.81 -0.46 20.37", "the path's end": "O125 6.86 0.38 14.77; O130 4.08 -0.06 14.79; F137 5.07 2.70 14.68; Al144 5.41 0.54 15.83; F151 6.24 -3.42 17.07; F153 5.58 -0.91 16.92; Al155 5.85 -2.02 18.31; H156 5.28 1.64 16.93; C157 7.53 -1.59 19.15; H158 8.41 -1.88 18.56; H159 7.63 -0.52 19.33; H160 7.62 -2.09 20.12; C161 4.17 -2.54 19.10; H162 3.51 -1.68 19.27; H163 3.60 -3.25 18.49; H164 4.33 -3.01 20.07"}, "notes_on_the_results": {"doubts": ["At the saddle none of the step's own bonds is clearly forming or breaking: each is either well beyond a bond's length or little changed by the unstable mode, in which Al155 moves most. So it's either a very loose saddle or that of another motion on the way, such as a group's turning. Values that rest on it are this path's, and a better path may lie lower."]}, "run_times": ["search for a molecule's low forms with the learned potential OrbMol-v2, 2 runs (10 atoms): 14 to 18 s each on 8 vCPUs (AMD EPYC, Intel Xeon).", "search for the step's paths with the learned potential PET-MAD and D3(BJ), 2 runs (164 atoms): 11,423 to 12,037 s each on 16 vCPUs (AMD EPYC, Intel Xeon).", "r²SCAN+rVV10 relaxation, with the learned potential PET-MAD choosing the steps, 14 runs (154 to 164 atoms): 74 to 509 s each on 16 vCPUs (AMD EPYC, Intel Xeon, Intel Xeon 6975P-C, Intel Xeon Platinum 8488C).", "r²SCAN+rVV10 single point, with a search for lower electronic states, 24 runs (154 to 164 atoms): 59 to 296 s each on 16 vCPUs (AMD EPYC, AMD EPYC 9755, Intel Xeon, Intel Xeon 6975P-C).", "r²SCAN+rVV10 relaxation of a molecule in the DFT code, with the learned potential PET-MAD choosing the steps, 4 runs (10 atoms): 21 to 55 s each on 8 vCPUs (AMD EPYC, AMD EPYC 9755, Intel Xeon).", "r²SCAN+rVV10 single point of a molecule in the DFT code, with a search for lower electronic states, 6 runs (10 atoms): 26 to 72 s each on 8 vCPUs (AMD EPYC, AMD EPYC 9755, Intel Xeon).", "r²SCAN+rVV10 search for saddles and their ends in the DFT code, with the learned potential PET-MAD choosing the steps, 2 runs (164 atoms): 2,278 to 4,744 s each on 16 vCPUs (AMD EPYC, AMD EPYC 9755).", "rev-vdW-DF2 single point of a molecule in the DFT code, with a search for lower electronic states, 5 runs (10 atoms): 22 to 37 s each on 8 vCPUs (AMD EPYC, AMD EPYC 9755).", "RPBE single point of a molecule in the DFT code, with a search for lower electronic states, 5 runs (10 atoms): 12 to 24 s each on 8 vCPUs (AMD EPYC, AMD EPYC 9755).", "HSE06-D3(BJ) single point of a molecule in the DFT code, with a search for lower electronic states, 5 runs (10 atoms): 26 to 83 s each on 8 vCPUs (AMD EPYC, AMD EPYC 9755).", "ωB97M-V single point of a molecule in the DFT code, with a search for lower electronic states, 4 runs (10 atoms): 65 to 128 s each on 8 vCPUs (AMD EPYC, AMD EPYC 9755, Intel Xeon 6975P-C).", "rev-vdW-DF2 single point, with a search for lower electronic states, 3 runs (154 atoms): 57 to 91 s each on 16 vCPUs (AMD EPYC, AMD EPYC 9755, Intel Xeon).", "RPBE single point, with a search for lower electronic states, 3 runs (154 atoms): 25 to 82 s each on 16 vCPUs (AMD EPYC, AMD EPYC 9755).", "HSE06-D3(BJ) single point, with a search for lower electronic states, 2 runs (154 atoms): 15 to 18 s each on one H200.", "ωB97M-V single point, with a search for lower electronic states, 2 runs (154 atoms): 22 to 31 s each on one H200.", "rev-vdW-DF2 single points on 4 structures in the DFT code, with a search for lower electronic states (164 atoms): 574 s on 16 vCPUs (Intel Xeon).", "RPBE single points on 4 structures in the DFT code, with a search for lower electronic states (164 atoms): 121 s on 16 vCPUs (AMD EPYC).", "HSE06-D3(BJ) single points on 4 structures in the DFT code, with a search for lower electronic states (164 atoms): 78 s on one H100.", "ωB97M-V single points on 4 structures in the DFT code, with a search for lower electronic states (164 atoms): 141 s on one H100.", "r²SCAN+rVV10 force constants by finite differences in the DFT code, 12 runs (154 to 164 atoms): 257 to 3,026 s each on 16 vCPUs (AMD EPYC, AMD EPYC 9755, Intel Xeon 6975P-C, Intel Xeon Platinum 8488C).", "r²SCAN+rVV10 force constants by finite differences in the DFT code, 3 runs (10 atoms): 249 to 884 s each on 8 vCPUs (AMD EPYC, AMD EPYC 9755, Intel Xeon Platinum 8259CL).", "rev-vdW-DF2 single points on 7 structures in the DFT code, with a search for lower electronic states (164 atoms): 642 s on 16 vCPUs (Intel Xeon 6975P-C).", "RPBE single points on 7 structures in the DFT code, with a search for lower electronic states (164 atoms): 413 s on 16 vCPUs (AMD EPYC 9755).", "HSE06-D3(BJ) single points on 7 structures in the DFT code, with a search for lower electronic states (164 atoms): 118 s on one H100.", "ωB97M-V single points on 7 structures in the DFT code, with a search for lower electronic states (164 atoms): 224 s on one H100.", "search for bound states with the learned potential PET-MAD and D3(BJ) (164 atoms): 342 s on 16 vCPUs (Intel Xeon).", "search for low forms with the learned potential PET-MAD and D3(BJ) (154 atoms): 1,132 s on 16 vCPUs (Intel Xeon).", "HSE06-D3(BJ) single point, with a search for lower electronic states (154 atoms): 15 s on one H100.", "ωB97M-V single point, with a search for lower electronic states (154 atoms): 30 s on one H100.", "r²SCAN+rVV10 relaxation of a molecule in the DFT code, with the learned potential OrbMol-v2 choosing the steps, 2 runs (10 atoms): 28 to 42 s each on 16 vCPUs (AMD EPYC).", "a run of the DFT code that needed more memory (10 atoms): 49 s on 8 vCPUs (AMD EPYC).", "ωB97M-V single point of a molecule in the DFT code, with a search for lower electronic states (10 atoms): 19 s on one H200."]}